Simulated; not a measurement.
{"formula": "Ba5Ni", "space_group": "Cm", "property": "Bader charges", "method": {"name": "r²SCAN, with Bader's analysis of the density", "program": "our DFT code", "known_error": "In our tests on over 100 crystals, our DFT code's and VASP's mean charges of an element differed by 0.01 e in the median, and by about 0.3 e at most, in perchlorates, where our DFT code's match a calculation with all the electrons."}, "notes": ["Sites are numbered by element in the order of the structure's list, and are given only where an element's atoms differ by 0.05 e or more.", "A Bader charge is not an oxidation state: in a salt it's usually smaller, and in an alloy it also counts how the atoms share the space.", "Our own script averages the atoms' charges, and gives any maximum of the density on a bond between two like atoms of a non-metal or metalloid to those atoms.", "Electrons between the atoms, as in an electride, count as an atom's unless the density has a maximum there.", "The remaining notes are on the crystal's structure and ground state.", "r²SCAN can give a metal moments that are too large, or that the real one lacks, and can choose the wrong order."], "structure": {"cell": {"a": 14.93, "b": 4.188, "c": 10.494, "beta": 104.07}, "sites": [["Ba", "2a", 0, 0, 0], ["Ba", "2a", 0.0984, 0, 0.4115], ["Ba", "2a", 0.2955, 0, 0.2195], ["Ba", "2a", 0.3948, 0, 0.6018], ["Ba", "2a", 0.7059, 0, 0.7853], ["Ni", "2a", 0.753, 0, 0.4794]], "relaxed_in": "r²SCAN", "starting_structure": "a calculated one from the Alexandria database"}, "values": {"mean_charges_e": {"Ba": 0.35, "Ni": -1.77}, "charges_of_unlike_sites_e": {"Ba1": -0.12, "Ba2": 0.61, "Ba3": 0.49, "Ba4": 0.51, "Ba5": 0.27}, "mean_basin_volumes_Å3": {"Ba": 55.1, "Ni": 42.5}}, "ground_state": {"method": "r²SCAN", "program": "our DFT code", "energy_above_hull_meV_per_atom": 86, "magnetic_order": "ferrimagnetic"}, "run_times": {"this_property": ["Our DFT code, r²SCAN single point with Bader charges (6 atoms, 324 k-points, spin-polarised): 12 min on 16 vCPUs (AMD EPYC)."]}}